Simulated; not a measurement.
{"formula": "TiPTe", "space_group": "Immm", "property": "orbital make-up of the electronic states", "method": {"name": "r²SCAN, with Löwdin's projections of the states", "program": "our DFT code", "known_error": "In our tests on 61 crystals, our DFT code and VASP agreed within 0.05 eV on a centre and 1 point on a share nine times in ten, but another choice of orbitals often changes a share by 10 to 60% of itself, and typically moves a centre by 0.1 eV, or by 0.3 for an early metal's d and 0.7 for a metal's p."}, "notes": ["Our DFT code projects the states on free atoms' orbitals, made orthogonal by Löwdin's method, and our own script averages over energy, so counts and shares are approximate.", "A shell's centre is the mean energy of the middle 80% of its filled states, over all its element's atoms, and its marks are the means around their 10% and 90% points. Its count includes its share of the bonds, so a formally empty shell has one too.", "Energies are from the Fermi level, and states are counted down to −17 eV. A shell may have gaps between its marks, so its centre is a mean and needn't be a level. Weight in a distant band can pull a mark far out, and the centre too.", "Densities of states are of both spins, and are converged to about 5%, except beside narrow peaks and in dips. Those at the Fermi level are averaged over about 0.1 eV, so beside a steep edge they take in its tail.", "The rest of the states lies in shells that aren't named, such as most elements' outer s, or in no orbital, as between the atoms. Most metals' empty p shells aren't projected on, so their neighbours' counts and shares take in part of that weight.", "These states are calculated without spin–orbit coupling, which would split Te 5p."], "structure": {"cell": {"a": 3.52, "b": 5.468, "c": 12.62}, "sites": [["Ti", "4i", 0, 0, 0.3805], ["P", "4g", 0, 0.3, 0], ["Te", "4j", 0.5, 0, 0.2038]], "relaxed_in": "r²SCAN", "starting_structure": "a calculated one from the Alexandria database"}, "values": {"filled_shells": {"Ti 3d": {"electrons_per_atom": 2.9, "centre_eV": -2.28, "lower_mark_eV": -6.6, "upper_mark_eV": -0.7}, "P 3p": {"electrons_per_atom": 3.6, "centre_eV": -3.66, "lower_mark_eV": -7.6, "upper_mark_eV": -1.3}, "Te 5s": {"electrons_per_atom": 1.8, "centre_eV": -11.49, "lower_mark_eV": -12.7, "upper_mark_eV": -8.3}, "Te 5p": {"electrons_per_atom": 4.3, "centre_eV": -3.12, "lower_mark_eV": -5.7, "upper_mark_eV": -1.2}}, "states_at_the_fermi_level_per_eV_per_atom": 0.096, "mean_states_per_eV_per_atom_in_ranges_from_the_fermi_level": {"−1.5 to 0 eV": 0.5, "−0.3 to 0 eV": 0.16, "0 to 0.3 eV": 0.13, "0 to 1.5 eV": 0.67}, "shares_at_the_fermi_level_percent": {"Ti 3d": 55, "Te 5p": 29, "P 3p": 14, "the rest": 2}, "states_at_the_fermi_level_per_eV_per_atom_of_its_element": {"Ti 3d": 0.16, "P 3p": 0.041, "Te 5s": 0.001, "Te 5p": 0.082}}, "ground_state": {"method": "r²SCAN", "program": "our DFT code", "energy_above_hull_meV_per_atom": 68, "magnetic_order": "none"}, "notes_on_the_results": {"notes": ["Within 1.5 eV of the Fermi level the density of states, per eV and atom and averaged over about 0.1 eV, is highest (1.32) at +0.95 eV. Within 1.5 eV of the Fermi level it is lowest (0.093) at +0.05 eV."]}, "run_times": {"this_property": ["Our DFT code, r²SCAN single point with density of states (6 atoms, 11×11×11 k-mesh, 19×19×19 k-mesh for the density of states): 35 s on 16 vCPUs (AMD EPYC)."]}}